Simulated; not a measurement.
{"formula": "Ba2AuInO4", "space_group": "P4/mmm", "property": "elastic stiffness", "method": {"name": "r²SCAN, from the stresses under strains of about 1% with the atoms relaxed, at 0 K", "program": "dft", "known_error": "In our tests of r²SCAN on semiconductors and insulators without moments, the bulk modulus was typically 6% from the measured one (167 crystals), and the shear modulus 4%, mostly too high (57)."}, "notes": ["The constants are the independent ones, in Voigt's notation, with x along a and y in the plane of a and b.", "The first three moduli are a polycrystal's, as Hill's means of Reuss's and Voigt's bounds, and they give the sound speeds and the Debye temperature. The hydrostatic bulk modulus is a single crystal's, in the limit of zero pressure. The minimum conductivity is Cahill's estimate of what vibrations alone would carry in the same solid fully disordered, at high temperature, and isn't the crystal's.", "An elastically stable crystal can still have unstable vibrations.", "The values leave out spin–orbit coupling.", "The remaining notes are on the crystal's structure and ground state.", "The gap of an oxide of Zn, Cd, In or tetravalent Sn in r²SCAN is often half the real one."], "caution": "Some of these results are doubtful; see the notes after them.", "values": {"bulk_modulus_GPa": 94.5, "shear_modulus_GPa": 21.7, "young_modulus_GPa": 60.5, "poisson_ratio": 0.39, "elastically_stable": true, "elastic_constants_GPa": {"C11": 166, "C12": 56.3, "C13": 51.8, "C33": 200, "C44": 3.3, "C66": 48.4}, "density_g_per_cm3": 7.32, "hydrostatic_bulk_modulus_GPa": 94.3, "bulk_modulus_bounds_GPa": [94.3, 94.8], "shear_modulus_bounds_GPa": [7.5, 35.9], "universal_anisotropy_index": 19, "bulk_over_shear_modulus": 4.36, "young_moduli_along_x_y_z_GPa": [141, 141, 176], "linear_compressibilities_along_x_y_z_per_TPa": [3.78, 3.78, 3.04], "longitudinal_sound_speed_km_per_s": 4.11, "transverse_sound_speed_km_per_s": 1.72, "mean_sound_speed_km_per_s": 1.95, "debye_temperature_K": 219, "minimum_lattice_thermal_conductivity_W_per_m_K": 0.6}, "structure": {"cell": {"a": 4.158, "c": 8.535}, "sites": [["Ba", "2g", 0, 0, 0.2753], ["Au", "1c", 0.5, 0.5, 0], ["In", "1d", 0.5, 0.5, 0.5], ["O", "2e", 0, 0.5, 0.5], ["O", "2h", 0.5, 0.5, 0.2343]], "relaxed_in": "r²SCAN", "starting_structure": "a calculated one, made by putting other elements into a structure from the Materials Project or the Crystallography Open Database and relaxing it with the learned potential PET-OMat"}, "ground_state": {"method": "r²SCAN", "program": "dft", "energy_above_hull_meV_per_atom": 0, "magnetic_order": "none"}, "notes_on_the_results": {"notes": ["The crystal is so anisotropic that its polycrystal's shear modulus, and what follows from that, is only a rough guide."]}, "run_times": {"this_property": ["r²SCAN relaxation in a fixed cell for the elastic constants, 2 runs (8 atoms, 128 k-points, 5 steps): 12 to 20 s each on 16 vCPUs (AMD EPYC).", "r²SCAN relaxation in a fixed cell for the elastic constants, 3 runs (8 atoms, 128 k-points): from 10 s (1 step) to 28 s (4 steps) on 4 vCPUs (AMD EPYC), summing to 59 s.", "Together these used 12 vCPU-minutes."]}}